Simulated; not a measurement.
{"formula": "Sr2ScIr4Ge3", "space_group": "P-4m2", "property": "Bader charges", "method": {"name": "r²SCAN, with Bader's analysis of the density", "program": "our DFT code", "known_error": "In our tests on over 100 crystals, our DFT code's and VASP's mean charges of an element differed by 0.01 e in the median, and by about 0.3 e at most, in perchlorates, where our DFT code's match a calculation with all the electrons."}, "notes": ["Sites are numbered by element in the order of the structure's list, and are given only where an element's atoms differ by 0.05 e or more.", "A Bader charge is not an oxidation state: in a salt it's usually smaller, and in an alloy it also counts how the atoms share the space.", "Our own script averages the atoms' charges, and gives any maximum of the density on a bond between two like atoms of a non-metal or metalloid to those atoms.", "Electrons between the atoms, as in an electride, count as an atom's unless the density has a maximum there.", "The values leave out spin–orbit coupling."], "values": {"mean_charges_e": {"Sr": 1.39, "Sc": 1.54, "Ir": -1.19, "Ge": 0.14}, "charges_of_unlike_sites_e": {"Ir1": -0.81, "Ir2": -0.84, "Ir3": -1.54, "Ge1": -0.01, "Ge2": 0.22}, "mean_basin_volumes_Å3": {"Sr": 17.1, "Sc": 10.8, "Ir": 24.6, "Ge": 16.6}}, "structure": {"cell": {"a": 4.206, "c": 10.929}, "sites": [["Sr", "2g", 0, 0.5, 0.2609], ["Sc", "1a", 0, 0, 0], ["Ir", "1c", 0.5, 0.5, 0.5], ["Ir", "1d", 0, 0, 0.5], ["Ir", "2g", 0, 0.5, 0.8571], ["Ge", "1b", 0.5, 0.5, 0], ["Ge", "2g", 0, 0.5, 0.6212]], "relaxed_in": "r²SCAN", "starting_structure": "a calculated one from the Alexandria database"}, "ground_state": {"method": "r²SCAN", "program": "our DFT code", "energy_above_hull_meV_per_atom": 43, "magnetic_order": "none"}, "run_times": {"this_property": ["Our DFT code, r²SCAN single point with Bader charges (10 atoms, 432 k-points): 41 s on 4 vCPUs (AMD EPYC)."]}}